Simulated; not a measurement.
{"formula": "Li4IrO5", "space_group": "P-1", "property": "band gap", "method": {"name": "HSE06, without phonons or spin–orbit coupling", "program": "dft", "known_error": "In our one test on a magnet of a 4d or 5d metal HSE06's gap was about 2 eV wider than the measured one, and in 44 magnetic insulators of 3d metals it missed by 0.7 eV on average."}, "notes": ["Whether the gap is direct is judged in the zone of the magnetic cell, which is twice as large as the crystal's primitive cell and folds its bands.", "Spin–orbit coupling, which is left out, may change this gap.", "The remaining notes are on the crystal's structure and ground state.", "The magnetic orders were compared without spin–orbit coupling, which is strong on Ir, and can change which is lowest.", "r²SCAN can choose the wrong magnetic order, or give one to a crystal that really has none."], "values": {"band_gap_eV": 2.12, "gap_type": "indirect", "least_direct_gap_eV": 2.18, "band_gap_with_spin_orbit_eV": null}, "structure": {"cell": {"a": 5.036, "b": 5.068, "c": 7.695, "alpha": 108.48, "beta": 101.61, "gamma": 101.18}, "sites": [["Li", "1a", 0, 0, 0], ["Li", "1f", 0.5, 0, 0.5], ["Li", "2i", 0.0753, 0.1964, 0.6923], ["Li", "2i", 0.1976, 0.3928, 0.3949], ["Li", "2i", 0.28, 0.5994, 0.1016], ["Ir", "2i", 0.3928, 0.788, 0.7869], ["O", "2i", 0.0694, 0.6062, 0.8451], ["O", "2i", 0.1644, 0.8093, 0.5678], ["O", "2i", 0.2741, 0.011, 0.2515], ["O", "2i", 0.3689, 0.1759, 0.9573], ["O", "2i", 0.4478, 0.428, 0.6633]], "relaxed_in": "r²SCAN", "starting_structure": "a guess, made by putting other elements into another crystal's structure, and relaxing or resizing it with learned potentials"}, "ground_state": {"method": "r²SCAN", "program": "dft", "energy_above_hull_meV_per_atom": 0, "band_gap_eV": 0.91, "band_gap_with_spin_orbit_eV": 0.75, "magnetic_order": "antiferromagnetic"}, "notes_on_the_results": {"notes": ["HSE06 with spin–orbit coupling isn't set up here for magnets. The change that the coupling makes in r²SCAN would leave a gap of 1.96 eV, but what it does to this partly filled shell there needn't hold in HSE06."]}, "run_times": {"this_property": ["HSE06 single point with band energies (40 atoms, 24 k-points, bands at 5 k-points, spin-polarised): 5.7 min on 16 vCPUs (AMD EPYC)."]}}